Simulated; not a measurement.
{"formula": "K8H3Cl4F", "space_group": "R-3m", "property": "relaxed structure and formation energy", "method": {"name": "r²SCAN+rVV10", "program": "dft"}, "notes": ["A learned potential took the relaxation's first steps, and DFT finished it. No distortion of lower symmetry was looked for, except any that an order of spins or orbitals brings, so the crystal may be unstable against one.", "The hull is built from a list of measured and predicted phases of these elements, in the same method. Most of those were relaxed by a learned potential and then loosely by DFT, which in a few left the potential's cell as it was.", "A label such as K1 counts that element's sites, in the structure's order.", "The formation energy is relative to bcc K, H₂ molecules, Cl₂ molecules and F₂ molecules.", "Our list of phases has no other structure of this formula, so none was compared.", "The gap in r²SCAN+rVV10 is typically 20 to 30% too narrow, by our tests."], "caution": "Some of these results are doubtful; see the notes after them.", "structure": {"cell": {"a": 8.317, "c": 20.563}, "sites": [["K", "6c", 0, 0, 0.2414], ["K", "18h", 0.1632, 0.8368, 0.5733], ["H", "9d", 0.5, 0, 0.5], ["Cl", "3a", 0, 0, 0], ["Cl", "9e", 0.5, 0, 0], ["F", "3b", 0, 0, 0.5]], "relaxed_in": "r²SCAN+rVV10", "before_relaxation": {"source": "a calculated one from the Alexandria database", "space_group": "R-3m", "cell": {"a": 8.498, "c": 21.011}, "sites": [["K", "6c", 0, 0, 0.242], ["K", "18h", 0.1639, 0.8361, 0.5743], ["H", "9d", 0.5, 0, 0.5], ["Cl", "3a", 0, 0, 0], ["Cl", "9e", 0.5, 0, 0], ["F", "3b", 0, 0, 0.5]]}}, "values": {"formation_energy_eV_per_atom": -1.607, "energy_above_hull_meV_per_atom": 23, "cohesive_energy_eV_per_atom": 2.89, "band_gap_eV": 4.52, "density_g_per_cm3": 1.93, "volume_Å3_per_atom": 25.66, "magnetic_order": "none", "dimensions_of_bonding": 3, "is_polar": false, "nearest_neighbours_Å": {"K–F": 2.79, "K–H": 2.85, "K–Cl": 3.05}, "neighbours": {"K1": "3 H at 2.85 Å and 3 Cl at 3.06 Å [KH₃Cl₃ octahedron, uneven bonds, angles 86 to 94°]", "K2": "1 F at 2.79 Å, 2 H at 2.86 Å and 3 Cl (2 at 3.05 and 1 at 3.11 Å) [KFH₂Cl₃ octahedron, uneven bonds, angles 85 to 95°]", "H": "6 K (2 at 2.85 and 4 at 2.86 Å)", "Cl1": "6 K at 3.11 Å", "Cl2": "6 K (4 at 3.05 and 2 at 3.06 Å)", "F": "6 K at 2.79 Å"}, "shortest_distances_of_other_pairs_Å": {"K–K": 3.82}, "lowest_mixture_of_other_formulas": [{"formula": "KCl", "space_group": "Fm-3m", "share_of_atoms": 0.5, "formation_energy_eV_per_atom": -2.288, "structure_is_from": "the Materials Project"}, {"formula": "KH", "space_group": "Fm-3m", "share_of_atoms": 0.312, "formation_energy_eV_per_atom": -0.309, "structure_is_from": "the Materials Project"}, {"formula": "K3HF2", "space_group": "Immm", "share_of_atoms": 0.188, "formation_energy_eV_per_atom": -2.076, "structure_is_from": "Alexandria"}], "energy_above_that_mixture_meV_per_atom": 23}, "notes_on_the_results": {"notes": ["No moments survive from a start with parallel spins.", "Whether the band gap is direct is left open, since the calculated cell is nearly 4 copies of a smaller one, whose bands it folds together."], "on_the_method": {"known_error": "On compounds with a large volume per atom in our tests, it missed measured formation enthalpies by 0.06 eV per atom and volumes by 1.7% on average. Its competing phases and elements may have used any of our builds. Put on one zero, their energies agreed within 0.13 meV per atom in nine of ten, but about one magnetic run in fifty ended in another state."}}, "run_times": {"relaxation_and_ground_state": ["The learned potential PET-MAD, first guess at the structure, which DFT may not use (16 atoms): 16 s on 4 vCPUs (Intel Xeon).", "r²SCAN+rVV10 single point (16 atoms, 3×3×3 k-mesh, spin-polarised): 9 s on 4 vCPUs (Intel Xeon).", "r²SCAN+rVV10 relaxation, 2 runs (16 atoms): 7 s (98 k-points, 2 steps) and 11 s (3×3×3 k-mesh, 5 steps) on 16 vCPUs (Intel Xeon).", "r²SCAN+rVV10 single point with band energies (16 atoms, 3×3×3 k-mesh, bands at 35 k-points): 6 s on 16 vCPUs (Intel Xeon).", "r²SCAN+rVV10 single point with band energies (16 atoms, 3×3×3 k-mesh, bands at 12 k-points): 9 s on 4 vCPUs (Intel Xeon).", "Together these used 8.7 vCPU-minutes."]}}